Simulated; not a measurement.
{"formula": "CdSbS2Cl", "space_group": "Pnma", "property": "point defect", "of": {"defect": "Cl vacancy"}, "method": {"name": "DD-RSH-CAM supercell at one k-point, with the atoms held where r²SCAN left them after a search in PBEsol, and corrected for its size", "program": "VASP 6.6.1, with our DFT code for the band gap and the permittivities, and pydefect 0.10.1 for the correction", "known_error": "Seven anion vacancies' levels were 0.2 eV from measured ones on average."}, "notes": ["Charges from +1 to −3 were calculated, in a supercell of 60 atoms whose images lie 9.7 Å apart. There, at one mean-value k-point, away from Γ, VASP relaxed 16 defect structures with PBEsol, and then, with r²SCAN, the best at each charge that the defect held. A relaxation stops, often at its first step in the second functional, once it is predicted to gain under 4 meV more in the first or 8 meV in the second, and that gain is counted. One that runs out of steps may have up to 50 meV left. The size correction (after Kumagai and Oba) uses a static permittivity of 14 to 63 by axis.", "VASP then ran DD-RSH-CAM on six of the defect's structures and on the perfect cell, with the atoms held. Those are the states that were stable in r²SCAN or might become so, and the hybrid hasn't tested any other charge. The valence-band top is the perfect cell's highest level, moved by r²SCAN's step from its k-point to the true top, and the gap of 2.7 eV is DD-RSH-CAM's by our DFT code. These values leave out spin–orbit coupling, which narrows the ground state's gap by 0.06 eV. DD-RSH-CAM's share of exact exchange falls from 100% at short range to 14% at long range, which is the inverse of the crystal's electronic permittivity, and is half way between at 0.4 Å.", "Only the nearest neighbours are listed, so longer bonds may be left out.", "The remaining notes are on the crystal's structure and ground state.", "The gap in r²SCAN is typically 20 to 30% too narrow, by our tests."], "caution": "Some of these results are doubtful; see the notes after them.", "values": {"host_band_gap_eV": 2.65, "stable_charges": [1, -1], "further_charges_may_be_stable": true, "transition_levels": [{"charges": "+1/-1", "above_valence_band_eV": 2.05, "below_conduction_band_eV": 0.6}]}, "structure": {"cell": {"a": 9.689, "b": 3.923, "c": 12.589}, "sites": [["Cd", "4c", -0.0029, 0.25, 0.2321], ["Sb", "4c", 0.316, 0.25, 0.9654], ["S", "4c", 0.0516, 0.25, 0.6104], ["S", "4c", 0.2392, 0.25, 0.3324], ["Cl", "4c", 0.431, 0.25, 0.6084]], "relaxed_in": "r²SCAN", "starting_structure": "a measured one from the Crystallography Open Database"}, "ground_state": {"method": "r²SCAN", "program": "our DFT code", "energy_above_hull_meV_per_atom": 0, "magnetic_order": "none"}, "notes_on_the_results": {"notes": ["The study in r²SCAN has these doubts. A charge more negative than −1 would be unusual for this defect, and isn't counted. With the Fermi level at the conduction-band bottom, S on Cl's site and a distant vacancy of S together cost 0.6 eV less, so there this vacancy may turn into such a pair. Whether a charge more negative than −1 is stable isn't known, since that turns on an energy that this method can't give. The hybrid ran only on its structures, so a level beside a charge of −3 isn't settled here either.", "As the Fermi level rises through the gap, the defect's charge seems to go from +1 to −1, then −3. (+1/−1) lies 2.05 eV above the valence-band top and 0.60 eV below the conduction-band bottom. It takes more than one electron at once (negative U), and there the charge 0 lies 0.59 eV higher by a hydrogen-like estimate. (−1/−3) isn't settled, and came out 2.50 eV above the valence-band top and 0.15 eV below the conduction-band bottom. It takes more than one electron at once (negative U), and there the charge −2 lies 0.26 eV higher.", "Counting from the valence-band top, the study from r²SCAN's energies, in HSE06's gap of 2.4 eV, has (+1/−1) at 1.79 eV; (−1/−3) at 2.33 eV. That puts (+1/−1) 0.61 eV and (−1/−3) 0.07 eV below HSE06's conduction-band bottom. Not all of that study's levels are settled.", "At a charge of +1, its 2 nearest Cd (at first 2.60 Å away) move about 0.35 Å outwards. At a charge of −1, one Cd atom nearby moves 1.1 Å towards the site, and then has 1 Cl at 2.62 Å, 1 Cd at 2.72 Å and 2 S at 2.84 to 2.87 Å, while one other Cd atom moves 1.1 Å towards the site. At a charge of −3, one Cd atom nearby moves 1.8 Å towards the site, and then has 1 Cd at 2.70 Å, 2 Cl at 2.81 to 3.13 Å, 1 Sb at 2.85 Å and 1 S at 3.01 Å, while one other Cd atom moves 1.0 Å towards the site.", "That near the conduction-band bottom, and at so high a charge, (−1/−3) may not lie in the gap at all, given the error of the correction for the cell's size. At a charge of −3 the defect has more electrons than its kind usually holds. The extra electrons may be trapped on the host's atoms beside it, and no run shows whether they would be lower if trapped far away."]}, "run_times": {"this_property": ["Our DFT code, r²SCAN DFPT permittivity and Born charges with their ground state (20 atoms, 40 k-points, further k-points of its own for the field's response): 80 s on 16 vCPUs (AMD EPYC).", "Our DFT code, RPA@r²SCAN dielectric matrix at one q-point with its ground state (20 atoms, 2 k-points, 1,996 empty bands, 150 eV screening cutoff): 91 s on 16 vCPUs (AMD EPYC).", "Our DFT code, DD-RSH-CAM single point (20 atoms, 24 k-points): 2.2 min on 32 vCPUs (Intel Xeon).", "Our DFT code, DD-RSH-CAM's screened stand-in single point with band energies (20 atoms, 24 k-points, bands at 3 k-points): 2.2 min on 32 vCPUs (AMD EPYC).", "Our DFT code, r²SCAN single point, 2 runs (20 atoms): 15 s (20 k-points) and 27 s (84 k-points) on 4 vCPUs (AMD EPYC).", "Our DFT code, HSE06 single point with band energies (20 atoms, 24 k-points, bands at 3 k-points): 2.1 min on 32 vCPUs (AMD EPYC).", "Our DFT code, r²SCAN single point with band energies (20 atoms, 48 k-points, bands at 4 k-points): 20 s on 4 vCPUs (AMD EPYC).", "Our DFT code, r²SCAN DFPT Γ-point phonons, permittivity and Born charges with their ground state (20 atoms, 40 k-points, further k-points of its own for the field's response): 2.2 min on 16 vCPUs (AMD EPYC).", "pydefect, finite-size charge corrections, 24 runs: 2 to 4 s each on 4 vCPUs, summing to 57 s.", "Its runs, timed or not, include those on the perfect crystal, and the semilocal search for the defect's structures."]}}